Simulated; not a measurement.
{"series": "decomposition of an adsorbed fragment, as the site's atoms change (reaction: SiH₂* → SiH* + H*; crystal: Si; face: (001)-2×1; cover of the other sites: none; site: the two atoms of one dimer, bridged)", "what_changes": "the site's atoms", "about": "These values are gathered from the members' own records, and the series may have further members that aren't given here. A pair of members is compared in the methods that have both. The methods disagree on it if two put it in opposite orders, each by more than any stated margin, and it's otherwise too close to tell if one is within that margin. Signs are counted likewise. A percentage is null where the mean size is within the margin. Agreement between methods doesn't show that they're right.", "quantities": [{"quantity": "the barrier from the lowest earlier minimum on the surface to the saddle, in eV", "methods_and_checks": ["Plane-wave PAW DFT on slabs in the DFT code, with no zero-point terms. A learned potential proposed the structures, r²SCAN+rVV10 converged them, and any other method is a single point on those. This sort of step missed our check against measurements. Against a barrier that we estimated from the measured lifetime of SiH₃ on Si(001) and an assumed prefactor, with zero-point terms added and the lowest of our mechanisms, r²SCAN+rVV10 was 0.34 eV too low (36% of its size). On the same structures the error was 0.34 eV (37%) in HSE06-D3(BJ), 0.53 eV (56%) in rev-vdW-DF2, 0.40 eV (43%) in RPBE. RPBE has no dispersion term, so can put a state that dispersion binds, as it does a large adsorbed molecule, far too high. The methods' agreement is therefore also counted without it."], "members": [{"member": "bridging the two atoms of one dimer (Ge and Ge)", "note": "Its own record lists a doubt.", "r²SCAN+rVV10": 1.04, "HSE06-D3(BJ)": 1.1, "rev-vdW-DF2": 0.89, "RPBE": 0.91}, {"member": "bridging the two atoms of one dimer (Si and Ge)", "note": "Its own record lists a doubt.", "r²SCAN+rVV10": 1.06, "HSE06-D3(BJ)": 1.16, "rev-vdW-DF2": 0.93, "RPBE": 0.96}, {"member": "bridging the two atoms of one dimer (Si and Si)", "note": "Its own record lists a doubt.", "r²SCAN+rVV10": 1.1, "HSE06-D3(BJ)": 1.21, "rev-vdW-DF2": 1.02, "RPBE": 1.05}], "agreement": {"margin": 0.03, "all methods but RPBE": {"on_each_member's_sign": {"agree": 3, "disagree": 0}, "on_each_pair's_order": {"agree": 2, "disagree": 0, "too_close_to_tell": 1}}, "all methods": {"on_each_member's_sign": {"agree": 3, "disagree": 0}, "on_each_pair's_order": {"agree": 2, "disagree": 0, "too_close_to_tell": 1}}, "HSE06-D3(BJ) against r²SCAN+rVV10": {"on_each_member's_sign": {"agree": 3, "disagree": 0}, "on_each_pair's_order": {"agree": 2, "disagree": 0, "too_close_to_tell": 1}, "mean_difference": 0.09, "mean_absolute_difference_as_percent_of_the_mean_size": 8.4, "mean_absolute_difference_in_changes_between_members_as_percent_of_their_mean_size": 83.3}, "rev-vdW-DF2 against r²SCAN+rVV10": {"on_each_member's_sign": {"agree": 3, "disagree": 0}, "on_each_pair's_order": {"agree": 2, "disagree": 0, "too_close_to_tell": 1}, "mean_difference": -0.12, "mean_absolute_difference_as_percent_of_the_mean_size": 11.3, "mean_absolute_difference_in_changes_between_members_as_percent_of_their_mean_size": 116.7}, "RPBE against r²SCAN+rVV10": {"on_each_member's_sign": {"agree": 3, "disagree": 0}, "on_each_pair's_order": {"agree": 2, "disagree": 0, "too_close_to_tell": 1}, "mean_difference": -0.0933, "mean_absolute_difference_as_percent_of_the_mean_size": 8.8, "mean_absolute_difference_in_changes_between_members_as_percent_of_their_mean_size": 133.3}}}, {"quantity": "the largest rise on the whole way from the reactants to the products, any desorption included, in eV", "methods_and_checks": ["Plane-wave PAW DFT on slabs in the DFT code, with no zero-point terms. A learned potential proposed the structures, r²SCAN+rVV10 converged them, and any other method is a single point on those. This sort of step missed our check against measurements. Against a barrier that we estimated from the measured lifetime of SiH₃ on Si(001) and an assumed prefactor, with zero-point terms added and the lowest of our mechanisms, r²SCAN+rVV10 was 0.34 eV too low (36% of its size). On the same structures the error was 0.34 eV (37%) in HSE06-D3(BJ), 0.53 eV (56%) in rev-vdW-DF2, 0.40 eV (43%) in RPBE. RPBE has no dispersion term, so can put a state that dispersion binds, as it does a large adsorbed molecule, far too high. The methods' agreement is therefore also counted without it."], "members": [{"member": "bridging the two atoms of one dimer (Ge and Ge)", "note": "Its own record lists a doubt.", "r²SCAN+rVV10": 1.04, "HSE06-D3(BJ)": 1.1, "rev-vdW-DF2": 0.89, "RPBE": 0.91}, {"member": "bridging the two atoms of one dimer (Si and Ge)", "note": "Its own record lists a doubt.", "r²SCAN+rVV10": 1.06, "HSE06-D3(BJ)": 1.16, "rev-vdW-DF2": 0.93, "RPBE": 0.96}, {"member": "bridging the two atoms of one dimer (Si and Si)", "note": "Its own record lists a doubt.", "r²SCAN+rVV10": 1.1, "HSE06-D3(BJ)": 1.21, "rev-vdW-DF2": 1.02, "RPBE": 1.05}], "agreement": {"margin": 0.03, "all methods but RPBE": {"on_each_member's_sign": {"agree": 3, "disagree": 0}, "on_each_pair's_order": {"agree": 2, "disagree": 0, "too_close_to_tell": 1}}, "all methods": {"on_each_member's_sign": {"agree": 3, "disagree": 0}, "on_each_pair's_order": {"agree": 2, "disagree": 0, "too_close_to_tell": 1}}, "HSE06-D3(BJ) against r²SCAN+rVV10": {"on_each_member's_sign": {"agree": 3, "disagree": 0}, "on_each_pair's_order": {"agree": 2, "disagree": 0, "too_close_to_tell": 1}, "mean_difference": 0.09, "mean_absolute_difference_as_percent_of_the_mean_size": 8.4, "mean_absolute_difference_in_changes_between_members_as_percent_of_their_mean_size": 83.3}, "rev-vdW-DF2 against r²SCAN+rVV10": {"on_each_member's_sign": {"agree": 3, "disagree": 0}, "on_each_pair's_order": {"agree": 2, "disagree": 0, "too_close_to_tell": 1}, "mean_difference": -0.12, "mean_absolute_difference_as_percent_of_the_mean_size": 11.3, "mean_absolute_difference_in_changes_between_members_as_percent_of_their_mean_size": 116.7}, "RPBE against r²SCAN+rVV10": {"on_each_member's_sign": {"agree": 3, "disagree": 0}, "on_each_pair's_order": {"agree": 2, "disagree": 0, "too_close_to_tell": 1}, "mean_difference": -0.0933, "mean_absolute_difference_as_percent_of_the_mean_size": 8.8, "mean_absolute_difference_in_changes_between_members_as_percent_of_their_mean_size": 133.3}}}, {"quantity": "the reaction energy, in eV", "methods_and_checks": ["Plane-wave PAW DFT on slabs in the DFT code, with no zero-point terms. A learned potential proposed the structures, r²SCAN+rVV10 converged them, and any other method is a single point on those. This sort of step missed our check against measurements. Against a barrier that we estimated from the measured lifetime of SiH₃ on Si(001) and an assumed prefactor, with zero-point terms added and the lowest of our mechanisms, r²SCAN+rVV10 was 0.34 eV too low (36% of its size). On the same structures the error was 0.34 eV (37%) in HSE06-D3(BJ), 0.53 eV (56%) in rev-vdW-DF2, 0.40 eV (43%) in RPBE. RPBE has no dispersion term, so can put a state that dispersion binds, as it does a large adsorbed molecule, far too high. The methods' agreement is therefore also counted without it."], "members": [{"member": "bridging the two atoms of one dimer (Ge and Ge)", "note": "Its own record lists a doubt.", "r²SCAN+rVV10": -0.01, "HSE06-D3(BJ)": 0.04, "rev-vdW-DF2": 0.06, "RPBE": 0.08}, {"member": "bridging the two atoms of one dimer (Si and Ge)", "note": "Its own record lists a doubt.", "r²SCAN+rVV10": 0.02, "HSE06-D3(BJ)": 0.08, "rev-vdW-DF2": 0.1, "RPBE": 0.14}, {"member": "bridging the two atoms of one dimer (Si and Si)", "note": "Its own record lists a doubt.", "r²SCAN+rVV10": 0.07, "HSE06-D3(BJ)": 0.14, "rev-vdW-DF2": 0.17, "RPBE": 0.2}], "agreement": {"margin": 0.03, "all methods but RPBE": {"on_each_member's_sign": {"agree": 1, "disagree": 0, "too_close_to_tell": 2}, "on_each_pair's_order": {"agree": 2, "disagree": 0, "too_close_to_tell": 1}}, "all methods": {"on_each_member's_sign": {"agree": 1, "disagree": 0, "too_close_to_tell": 2}, "on_each_pair's_order": {"agree": 2, "disagree": 0, "too_close_to_tell": 1}}, "HSE06-D3(BJ) against r²SCAN+rVV10": {"on_each_member's_sign": {"agree": 1, "disagree": 0, "too_close_to_tell": 2}, "on_each_pair's_order": {"agree": 2, "disagree": 0, "too_close_to_tell": 1}, "mean_difference": 0.06, "mean_absolute_difference_as_percent_of_the_mean_size": 180.0, "mean_absolute_difference_in_changes_between_members_as_percent_of_their_mean_size": 25.0}, "rev-vdW-DF2 against r²SCAN+rVV10": {"on_each_member's_sign": {"agree": 1, "disagree": 0, "too_close_to_tell": 2}, "on_each_pair's_order": {"agree": 2, "disagree": 0, "too_close_to_tell": 1}, "mean_difference": 0.0833, "mean_absolute_difference_as_percent_of_the_mean_size": 250.0, "mean_absolute_difference_in_changes_between_members_as_percent_of_their_mean_size": 37.5}, "RPBE against r²SCAN+rVV10": {"on_each_member's_sign": {"agree": 1, "disagree": 0, "too_close_to_tell": 2}, "on_each_pair's_order": {"agree": 2, "disagree": 0, "too_close_to_tell": 1}, "mean_difference": 0.113, "mean_absolute_difference_as_percent_of_the_mean_size": 340.0, "mean_absolute_difference_in_changes_between_members_as_percent_of_their_mean_size": 50.0}}}]}